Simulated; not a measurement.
{"formula": "CoIr", "space_group": "Pnma", "property": "magnetocrystalline anisotropy and orbital moments", "method": {"name": "r²SCAN with spin–orbit coupling, in the projected form, by second variation, summed by tetrahedra, without the spins' canting", "program": "dft", "known_error": "On 20 ferromagnetic metals in our tests, given their measured structures and orders, it had the measured easy direction for 16 and the anisotropy constant within a factor of two for 10, but another order can reverse its sign. r²SCAN has no unique form for spins that can tilt. On 60 random magnets with small cells, in the DFT code but with smearing, older PAW data and coarser k-meshes, the spin–orbit part in its multicollinear form, which we trust less, differed from the projected form's by a median of 21%, and had the other sign for 6."}, "notes": ["The anisotropy field is 2K/M, the magnetic hardness is √(K/μ₀M²), and the bound on the energy product is for a coercivity as large as that field.", "With so heavy an element, second variation can be a third off a self-consistent result.", "The anisotropy is for 0 K, and includes the dipolar energy. We haven't tested the orbital moments against measurements.", "The remaining notes are on the crystal's structure and ground state.", "r²SCAN puts the magnetic metals Cr, Fe and Co too low in energy beside many of their compounds, so one that has been made can seem unstable, most of all where that element is among its competing phases.", "r²SCAN can give a metal moments that are too large, or that the real one lacks, and can choose the wrong order."], "caution": "The crystal's structure or ground state is in some doubt; see the notes after the results.", "values": {"anisotropy_constant_MJ_per_m3": 0.57, "anisotropy_energy_meV_per_magnetic_atom": 0.089, "easy_axis": "b", "hard_axis": "c", "direction_is_clear_of_the_k_point_error": true, "anisotropy_field_T": 1.5, "magnetic_hardness_parameter": 0.87, "bound_on_the_energy_product_kJ_per_m3": 186, "spin_magnetisation_T": 0.97, "orbital_moments_μB": {"spins along b": {"Co": 0.092, "Ir": 0.008}, "spins along a": {"Co": 0.08, "Ir": 0.005}}}, "structure": {"cell": {"a": 4.556, "b": 4.218, "c": 5.258}, "sites": [["Co", "4c", 0.0796, 0.25, 0.1247], ["Ir", "4c", 0.0858, 0.25, 0.6265]], "relaxed_in": "r²SCAN", "starting_structure": "a calculated one from the Alexandria database"}, "ground_state": {"method": "r²SCAN", "program": "dft", "energy_above_hull_meV_per_atom": 49, "magnetic_order": "ferromagnetic"}, "notes_on_the_results": {"notes": ["Spin–orbit coupling is added to the collinear state by second variation. In r²SCAN the spin moments within atomic spheres are Co 1.92, Ir 0.31 μB. The magnetic atoms are taken to be those of Co.", "The easiest direction is b. Spins along a cost 0.089 meV per magnetic atom more, and along c, the hardest, 0.194. The barrier between the first two is K = 0.57 MJ/m³, to within about 0.22 from the k-points and how they are summed.", "In meV per magnetic atom, the energy along a less that along b is made of +0.142 from spin–orbit coupling in second variation with smearing, −0.053 from removing the smearing and +0.000 from the dipolar fields between the atoms (without a sample's shape). Half the change in each element's spin–orbit energy is Co +0.014, Ir +0.241. That splits what two elements cause together equally between them, and would add up to the first part if second order were exact. Here the shares add up to +0.255, which is far from it, so they are at best a rough guide to which element causes the anisotropy.", "Orbital moments are means over a site's atoms, projected on orthogonalised (Löwdin) atomic orbitals, in second variation, and positive where parallel to the atom's spin.", "The dipolar part is summed over the spin density of the run without spin–orbit coupling. It leaves out each atom's field on itself, taking an atom to be all the points that lie nearest to it.", "In its projected form, r²SCAN sees the spin density only along the direction that is being tested, so a tilt of the spins away from that direction has no exchange field. Symmetry lets the spins cant when they lie along some of these directions. The projected form leaves out the energy of that canting, which can exceed the whole anisotropy, and reverse its sign.", "The finest k-mesh has 11,664 points. The directions' energies are summed on it by tetrahedra, which have no smearing but converge more slowly with the k-mesh. The density, the spin and orbital moments and the elements' shares have a Gaussian smearing of 0.1 eV. The PAW data and the cutoff, of 627 eV, are the defaults of the DFT code.", "The remaining notes are on the crystal's structure and ground state.", "Another structure of this formula, one from the Materials Project in space group P-6m2, lies 38 meV per atom below the crystal."]}, "run_times": {"this_property": ["r²SCAN single point (8 atoms, 432 k-points, spin-polarised): 34 s on 4 vCPUs (Intel Xeon).", "NumPy and SciPy, dipolar sum over the spin density: 4 s on 4 vCPUs (Intel Xeon).", "r²SCAN single point with force-theorem magnetic anisotropy, continued from the converged state, 2 runs (8 atoms, 432 k-points, spin-polarised): 6.5 min (3,456-point k-mesh for the non-self-consistent bands) and 12 min (11,664-point k-mesh for the non-self-consistent bands) on 4 vCPUs (Intel Xeon).", "Together these used 75 vCPU-minutes."]}}